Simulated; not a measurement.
{"formula": "AgAuV2S4", "space_group": "P-3m1", "property": "electric field gradients and quadrupole couplings", "method": {"name": "r²SCAN", "program": "dft", "known_error": "These runs use the DFT code's usual PAW data, as the ground state did."}, "notes": ["The gradients are for atoms at rest. Vzz is the tensor's principal value of largest size. A coupling is the size of eQVzz/h, for the isotope's tabulated quadrupole moment Q (Stone, IAEA, INDC(NDS)-0833, 2021). A site's number counts its element's sites in the structure's order.", "Spin–orbit coupling is left out, which can move the gradients at and beside Au. In our tests it moved some heavy elements' by next to nothing, and Bi's in Bi₂Se₃ by over half.", "The gradients are those of the magnetic state, whose order, uneven filling of the orbitals or slight distortion can give a site a gradient or an asymmetry that the structure's symmetry forbids. Where it makes a site's atoms differ, the largest is given. An NQR line leaves out the hyperfine field of that order, which would split it.", "The remaining notes are on the crystal's structure and ground state.", "r²SCAN can choose the wrong magnetic order, or give one to a crystal that really has none."], "caution": "The crystal's structure or ground state is in some doubt; see the notes after the results.", "structure": {"cell": {"a": 3.25, "c": 15.154}, "sites": [["Ag", "1a", 0, 0, 0], ["Au", "1b", 0, 0, 0.5], ["V", "2d", "1/3", "2/3", 0.2524], ["S", "2c", 0, 0, 0.1581], ["S", "2c", 0, 0, 0.3465]], "relaxed_in": "r²SCAN", "starting_structure": "a calculated one from the Open Quantum Materials Database"}, "values": {"sites": {"Ag": {"Vzz_1e21_V_per_m2": -18.7, "asymmetry": 0.0}, "Au": {"Vzz_1e21_V_per_m2": -39.3, "asymmetry": 0.01, "Vzz_axis": "along c (towards a neighbouring S)", "isotope": "197Au", "quadrupole_coupling_size_MHz": 520, "highest_NQR_line_MHz": 260}, "V": {"Vzz_1e21_V_per_m2": -3.96, "asymmetry": 0.56, "isotope": "51V", "quadrupole_coupling_size_MHz": 4.98, "highest_NQR_line_MHz": 1.03}, "S1": {"Vzz_1e21_V_per_m2": 3.41, "asymmetry": 0.12, "isotope": "33S", "quadrupole_coupling_size_MHz": 5.73, "highest_NQR_line_MHz": 2.87}, "S2": {"Vzz_1e21_V_per_m2": 5.0, "asymmetry": 0.08, "isotope": "33S", "quadrupole_coupling_size_MHz": 8.39, "highest_NQR_line_MHz": 4.2}}}, "ground_state": {"method": "r²SCAN", "program": "dft", "energy_above_hull_meV_per_atom": 4, "magnetic_order": "antiferromagnetic"}, "notes_on_the_results": {"notes": ["By Löwdin's projections in the DFT code, Au's d orbitals hold 9.67 electrons, and dxy + dx²−y² − (dxz + dyz)/2 − dz² is +0.23, with z along the axis of Vzz. These counts move charge from anions to cations, so they compare only between sites with like neighbours, and to about 0.03 electron. A positive imbalance makes Vzz more positive, but uneven p orbitals, which aren't counted, often outweigh it.", "The gradient at Au is less sure than the known error says. Those of linear gold(I) were 11 to 38% too small, and those of square-planar gold(III) up to 1.9 mm/s off, most of all where the measured one is near zero.", "The remaining notes are on the crystal's structure and ground state.", "In its magnetic order, a distortion strains the crystal by up to 0.5% and shifts atoms by up to 0.04 Å, which is averaged out in the structure that is given.", "Calculated moments can open a gap as narrow as this crystal's in one that is really a metal, as r²SCAN's do in TaSe₂, though a real gap may also be wider."]}, "run_times": {"this_property": ["r²SCAN single point with electric field gradients (16 atoms, 486 k-points, spin-polarised): 92 s on 16 vCPUs (Intel Xeon).", "r²SCAN single point (16 atoms, 486 k-points, spin-polarised): 2.2 min on 16 vCPUs (AMD EPYC).", "Together these used 60 vCPU-minutes."]}}